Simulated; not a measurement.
{"formula": "TiSn9O20", "space_group": "C2/m", "property": "point defect", "of": {"defect": "Sn vacancy", "site": ["Sn", "4i", 0.4012, 0, 0.9022]}, "method": {"name": "r²SCAN supercell at one k-point, searched from several starting structures in PBEsol, corrected for its size, and set against HSE06's band edges", "program": "VASP 6.6.1, with our DFT code for the band edges and the permittivity, and pydefect 0.10.1 for the correction", "known_error": "This sort of defect wasn't checked systematically, but donors' levels deeper than 0.1 eV were 0.4 eV from measured ones on average, and anion vacancies' 0.6 eV, and localised holes were up to 0.8 eV too deep; formation energies were 0.5 eV off for Schottky and Frenkel pairs, nearly all in halides, and a like calculation of neutral oxygen vacancies was 0.8 eV off."}, "notes": ["At a charge of −2 or above, the vacancy's holes can bond the anions around it in many ways. So further starting structures brought those anions together, or moved one towards the empty site. The most promising new structures, if any, were also relaxed in r²SCAN, and count where it finds them clearly lower. A still lower one isn't ruled out.", "But for a few atoms, the crystal's cell is nearly 5 copies of a smaller one. The smaller cell's bands and phonon branches are folded into this one's zone, so a gap may be direct, or a state or mode lie at Γ, only by that folding.", "O₂ is taken as no richer than at 1000 K and 1 bar, and all else is at 0 K.", "The remaining notes are on the crystal's structure and ground state.", "The gap in r²SCAN is typically 20 to 30% too narrow, by our tests."], "caution": "Some of these results are doubtful; see the notes after them.", "structure": {"cell": {"a": 14.379, "b": 6.705, "c": 7.425, "beta": 92.48}, "sites": [["Ti", "2a", 0, 0, 0], ["Sn", "2c", 0, 0, 0.5], ["Sn", "4i", 0.1976, 0, 0.1988], ["Sn", "4i", 0.1994, 0, 0.7015], ["Sn", "4i", 0.3992, 0, 0.4013], ["Sn", "4i", 0.4012, 0, 0.9022], ["O", "4g", 0, 0.2987, 0], ["O", "4i", 0.0565, 0, 0.2469], ["O", "4i", 0.1329, 0, 0.9428], ["O", "4i", 0.2599, 0, 0.4554], ["O", "4i", 0.338, 0, 0.1451], ["O", "4i", 0.4618, 0, 0.6567], ["O", "8j", 0.1009, 0.1946, 0.5952], ["O", "8j", 0.1999, 0.3056, 0.1976]], "relaxed_in": "r²SCAN", "starting_structure": "a calculated one from the Materials Project"}, "values": {"host_band_gap_eV": 3.27, "stable_charges": null, "transition_levels": [{"charges": "+2/+1", "above_valence_band_eV": null, "below_conduction_band_eV": null}, {"charges": "+1/0", "above_valence_band_eV": 1.36, "below_conduction_band_eV": 1.91}, {"charges": "0/-1", "above_valence_band_eV": 1.43, "below_conduction_band_eV": 1.84}, {"charges": "-1/-3", "above_valence_band_eV": null, "below_conduction_band_eV": null}, {"charges": "-3/-4", "above_valence_band_eV": 2.28, "below_conduction_band_eV": 0.99, "kind": "hole localised at the defect"}], "formation_energy_with_fermi_level_at_valence_band_top_eV": {"+2": null, "+1": 7.22, "0": 8.57, "-1": 10.01, "-2": 11.99, "-3": 13.54, "-4": 15.82}, "formation_energy_with_fermi_level_in_mid_gap_eV": 8.37, "growth_for_these_energies": {"favours_the_defect": "most", "chemical_potentials_from_elements_at_0_K_eV": {"Sn": -3.41}, "in_equilibrium_with": ["the phases into which the crystal would decompose, in its place", "O₂ gas at 1000 K and 1 bar", "solid SnO₂ from the Materials Project"]}, "opposite_growth": {"chemical_potentials_from_elements_at_0_K_eV": {"Sn": 0.0}, "in_equilibrium_with": ["the phases into which the crystal would decompose, in its place", "elemental Sn"], "adds_to_formation_energy_eV": 3.41}, "unpaired_electrons": {"+2": 0, "+1": 1, "0": 0, "-1": 1, "-3": 1, "-4": 0}, "capture_of_a_carrier": {"charge_before": 0, "captures": "electron", "zero_phonon_line_eV": 1.84, "relaxation_energy_eV": 2.35, "mean_phonon_energy_meV": null, "huang_rhys_factor": null, "classical_barrier_to_nonradiative_capture_eV": null, "emission_peak_if_radiative_eV": null, "emission_width_at_300_K_eV": null}}, "ground_state": {"method": "r²SCAN", "program": "our DFT code", "energy_above_hull_meV_per_atom": 11, "magnetic_order": "none"}, "notes_on_the_results": {"notes": ["Charges from +4 to −4 were calculated, in a supercell of 90 atoms whose images lie 10.0 Å apart. There, at one mean-value k-point, away from Γ, VASP relaxed 87 defect structures with PBEsol, and then, with r²SCAN, the best at each charge that the defect held. A relaxation stops, often at its first step in the second functional, once it is predicted to gain under 4 meV more in the first or 8 meV in the second, and that gain is counted. One that runs out of steps may have up to 50 meV left. The size correction (after Kumagai and Oba) uses a static permittivity of 12.7 to 17.0 by axis. Of three sites it is on the one that is lowest at a charge of −4, by 0.04 and 0.16 eV in PBEsol. Its other charges were started only there, and on another site its levels may differ. Of the five sites that Sn has, only three were calculated.", "Aligned by the mean electrostatic potential, HSE06's valence-band top lies 0.87 eV below r²SCAN's, and its conduction-band bottom 0.17 eV above r²SCAN's, whose gap is 2.23 eV with the supercell's settings. These values leave out spin–orbit coupling, which hardly changes the ground state's gap. Unless it is said below, a deep level stays put while those edges move, so its depth changes by that edge's shift.", "The level (−1/−3) isn't settled, since if the localised hole comes out too deep, it comes out too near the valence band. The crossing (−1/−4) doesn't depend on that, and lies 1.94 eV above the valence-band top. At the level (−3/−4) the hole is localised on a single O (one with 2 Sn neighbours). Its energy is taken from the orbital that it empties, in the distorted cell with that orbital filled, since r²SCAN would spread it out, and moves with the valence-band top from r²SCAN to HSE06.", "At a charge of −4, its 6 nearest O (at first 2.06 Å away) move about 0.15 Å outwards. At a charge of −1, with one unpaired electron and 84% of the atoms' spin on two O, one O atom nearby moves 1.2 Å, and then has 1 O at 1.35 Å. At a charge of 0, one O atom nearby moves 1.9 Å, into the empty site, and then has 2 O at 1.47 Å. At a charge of +1, with one unpaired electron and 73% of the atoms' spin on two O, one O atom nearby moves 2.7 Å, into the empty site, and then has 2 O at 1.41 to 1.47 Å. At a charge of +3, with three unpaired electrons and 71% of the atoms' spin on three O, one O atom nearby moves 1.6 Å towards the site, and then has 2 O at 1.39 to 1.43 Å, while one other O atom moves 1.0 Å towards the site. At a charge of −3 the defect has the localised hole. 79% of its orbital is on one O, with 10% on another O nearby. The first O's 2 bonds to Sn, of 1.94 Å, lengthen by 0.09 Å. The O moves 0.26 Å relative to those neighbours.", "At a charge of +4 it or the atoms near it can rearrange, but the best such structure that was found misses being stable by 0.13 eV where it comes nearest: one O atom nearby moves 2.0 Å, into the empty site, and then has 1 O at 1.27 Å, while one other O atom moves 1.3 Å, and 4 atoms have between them formed 2 O–O bonds of 1.27 to 1.31 Å.", "These energies put the crystal 11 meV per atom above its competing phases of other formulas, which is within the functional's error, so it is taken as level with them, which narrows the chemical potentials' range or fixes them.", "At a charge of 0 the defect can capture an electron from the conduction-band bottom, which frees 1.84 eV. The atoms then rearrange, by 10.6 amu^½ Å in mass-weighted distance, and give 2.35 eV to phonons, which is more than that, so it gives off no light. Of that relaxation, 0.19 eV is the correction for the cell's size, mostly for the ions' polarisation beyond it. The motion and its forces are only those within the cell. An atom moves by 1.5 Å or more, so that distance is too long if a like site lies nearer. By the forces that set off that motion, the phonons' mean energy is 14 meV, and so the Huang–Rhys factor is 165. The two states' parabolas cross 0.03 eV up, which is the classical barrier to capture without light. Any error in HSE06's gap passes into these energies. One pair of parabolas doesn't describe so long a move, so the phonons' energy, the Huang–Rhys factor and the barrier can't be trusted. In our tests in GaN, this method's emission peaks were 0.15 to 0.9 eV too low.", "At a charge of +3, but for the move of the valence-band top to HSE06's, holes are bound hardly more deeply than in the perfect crystal, if at all, and may lie on the host. So that charge isn't counted. The closed shell at a charge of +2 came out unstable beside a stable open one, from whose structure it wasn't started. So a lower form or spin of it may have been missed, and its energy and levels aren't settled. By this method a hole also traps itself in the perfect crystal, by 0.32 eV, so no more than the rest of its depth binds it to the defect. Whether a charge more positive than +2 is stable isn't known, since that turns on an energy that this method can't give.", "These numbers aren't settled, and are only for information. The charges that came out stable are +3, +1, 0, −1, −3 and −4. With the Fermi level at the valence-band top, the formation energy came out at 5.81 eV at a charge of +4, 5.68 eV at +3 and 6.60 eV at +2. Counted from the valence-band top, the runs put the level (+3/+1) at 0.77 eV and the level (−1/−3) at 1.77 eV.", "The size correction reaches 3.2 eV, so the energy at a charge of −4 is less sure. The charge 0 is stable by only 0.04 eV, which is within this method's error, so it may not be stable at all. Its structure at a charge of +2 isn't described here, and may differ by bonds that are broken or made. Each charge's spin was chosen at a k-point that splits degenerate levels, and in PBEsol unless another came close there, so a higher one may be the true one. Only the nearest neighbours are listed, so longer bonds may be left out. In such a compound of Ti, HSE06's gap may be too wide as well as too narrow, and the levels' depths err with it. The edges' error also passes into the formation energies of charged states, and of those with a shallow or localised carrier."]}, "run_times": {"this_property": ["Our DFT code, r²SCAN single point (30 atoms, 36 k-points): 18 s on 4 vCPUs (Intel Xeon).", "Our DFT code, HSE06 single point (30 atoms, 36 k-points): 89 s on 16 vCPUs (AMD EPYC).", "Our DFT code, r²SCAN single point with band energies (30 atoms, 50 k-points, bands at 4 k-points): 29 s on 4 vCPUs (Intel Xeon Platinum 8488C).", "Our DFT code, r²SCAN DFPT Γ-point phonons, permittivity and Born charges with their ground state (30 atoms, 48 k-points, further k-points of its own for the field's response): 3.4 min on 16 vCPUs (AMD EPYC).", "pydefect, finite-size charge corrections, 94 runs: 2 to 7 s each on 4 vCPUs, summing to 4.7 min.", "Its runs, timed or not, include those on the perfect crystal, and any on an element, but not those behind its hull of competing phases."]}}